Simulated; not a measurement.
{"series": "Loss of SH from Si(SH)Z3 as a radical, in the gas", "what_changes": "the ligand Z, which stays", "about": "These values are gathered from the members' own records, and the series may have further members that aren't given here. A pair of members is compared in the methods that have both. The methods disagree on it if two put it in opposite orders, each by more than any stated margin, and it's otherwise too close to tell if one is within that margin. Signs are counted likewise. A percentage is null where the mean size is within the margin. Agreement between methods doesn't show that they're right.", "quantities": [{"quantity": "the reaction's enthalpy at 298 K, in kJ/mol", "methods_and_checks": ["Single points, in Gaussian bases, on PBE0-D3(BJ) structures, with shared vibrational and spin–orbit terms. CCSD(T) is in a triple-zeta basis, with MP2's correction to quadruple zeta. A member may never have been made. The check that follows covers only the members that are marked as within it. On 36 measured main-group bond enthalpies (nearly all to H, halogens or alkyls, and none of them to Ga or In), ωB97M-V is off by a mean of 10 kJ/mol (3.1%), and passes the marks that were set beforehand."], "members": [{"member": "SiH3(SH) (Z = H)", "ωB97M-V": 371.7, "PBE0-D3(BJ)": 359.3, "r²SCAN-D4": 351.3, "ωB97M(2)": 369.5, "CCSD(T)": 361.5}, {"member": "SiMe3(SH) (Z = Me)", "ωB97M-V": 402.8, "PBE0-D3(BJ)": 385.8, "r²SCAN-D4": 379.2, "ωB97M(2)": 399.4, "CCSD(T)": 391.3}, {"member": "SiF3(SH) (Z = F)", "ωB97M-V": 411.1, "PBE0-D3(BJ)": 394.6, "r²SCAN-D4": 389.3, "ωB97M(2)": 405.3, "CCSD(T)": 402.3}, {"member": "SiCl3(SH) (Z = Cl)", "ωB97M-V": 378.7, "PBE0-D3(BJ)": 363.6, "r²SCAN-D4": 354.8, "ωB97M(2)": 377.8, "CCSD(T)": 370.8}, {"member": "Si(NMe2)3(SH) (Z = NMe2, dimethylamido)", "ωB97M-V": 408.2, "PBE0-D3(BJ)": 390.0, "r²SCAN-D4": 378.6, "ωB97M(2)": 403.8, "CCSD(T)": 396.8}, {"member": "Si(OMe)3(SH) (Z = OMe, methoxo)", "ωB97M-V": 415.3, "PBE0-D3(BJ)": 397.2, "r²SCAN-D4": 388.8, "ωB97M(2)": 410.5, "CCSD(T)": 405.2}, {"member": "Si(SH)4 (Z = SH, sulfanyl)", "ωB97M-V": 367.3, "PBE0-D3(BJ)": 353.0, "r²SCAN-D4": 344.0, "ωB97M(2)": 366.9, "CCSD(T)": 358.9}], "agreement": {"margin": 4.0, "all methods": {"on_each_member's_sign": {"agree": 7, "disagree": 0}, "on_each_pair's_order": {"agree": 16, "disagree": 0, "too_close_to_tell": 5}}, "PBE0-D3(BJ) against ωB97M-V": {"on_each_member's_sign": {"agree": 7, "disagree": 0}, "on_each_pair's_order": {"agree": 19, "disagree": 0, "too_close_to_tell": 2}, "mean_difference": -15.9, "mean_absolute_difference_as_percent_of_the_mean_size": 4.1, "mean_absolute_difference_in_changes_between_members_as_percent_of_their_mean_size": 10.7}, "r²SCAN-D4 against ωB97M-V": {"on_each_member's_sign": {"agree": 7, "disagree": 0}, "on_each_pair's_order": {"agree": 17, "disagree": 0, "too_close_to_tell": 4}, "mean_difference": -24.2, "mean_absolute_difference_as_percent_of_the_mean_size": 6.1, "mean_absolute_difference_in_changes_between_members_as_percent_of_their_mean_size": 14.9}, "ωB97M(2) against ωB97M-V": {"on_each_member's_sign": {"agree": 7, "disagree": 0}, "on_each_pair's_order": {"agree": 19, "disagree": 0, "too_close_to_tell": 2}, "mean_difference": -3.13, "mean_absolute_difference_as_percent_of_the_mean_size": 0.8, "mean_absolute_difference_in_changes_between_members_as_percent_of_their_mean_size": 10.4}, "CCSD(T) against ωB97M-V": {"on_each_member's_sign": {"agree": 7, "disagree": 0}, "on_each_pair's_order": {"agree": 18, "disagree": 0, "too_close_to_tell": 3}, "mean_difference": -9.76, "mean_absolute_difference_as_percent_of_the_mean_size": 2.5, "mean_absolute_difference_in_changes_between_members_as_percent_of_their_mean_size": 7.2}}}, {"quantity": "the length of the bond that breaks, in Å", "methods_and_checks": ["Relaxed in PBE0-D3(BJ), in the DFT code. On 33 measured gas-phase bond lengths, PBE0-D3(BJ) is off by a mean of 0.009 Å (0.5%), and passes the marks that were set beforehand."], "members": [{"member": "SiH3(SH) (Z = H)", "PBE0-D3(BJ)": 2.139}, {"member": "SiMe3(SH) (Z = Me)", "PBE0-D3(BJ)": 2.159}, {"member": "SiF3(SH) (Z = F)", "PBE0-D3(BJ)": 2.09}, {"member": "SiCl3(SH) (Z = Cl)", "PBE0-D3(BJ)": 2.105}, {"member": "Si(NMe2)3(SH) (Z = NMe2, dimethylamido)", "PBE0-D3(BJ)": 2.162}, {"member": "Si(OMe)3(SH) (Z = OMe, methoxo)", "PBE0-D3(BJ)": 2.126}, {"member": "Si(SH)4 (Z = SH, sulfanyl)", "PBE0-D3(BJ)": 2.127}]}]}